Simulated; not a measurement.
{"property": "capture of carriers at a defect's level", "host": "α-Al₂O₃", "formula": "Al2O3", "space_group": "R-3c", "defect": "C on a site of O next to an interstitial Cu", "symbol": "C_O–Cu_i", "level": "(+3/+2)", "method": "Every value is calculated by DFT, and not measured, in our plane-wave PAW DFT code. Each is under its method's name: the screened hybrid HSE06; DD-r²SCAN, which is r²SCAN with a share of 1/ε∞ = 0.322 of unscreened exact exchange; the middle-range hybrid HISS; or plain r²SCAN, whose gap is too narrow. The cell has 190 sites, on r²SCAN's lattice, with one mean-value k-point and smooth cutoffs centred on 510 eV (HSE06 and HISS) and 540 eV (DD-r²SCAN and r²SCAN). Each charge's start came from a search of many sites, shapes and spins in r²SCAN and HSE06, on an earlier build. HSE06 relaxed those starts. To find two states that a downhill path joins, one charge's structure is then given the other charge and relaxed. Each method relaxed both states at those spins, and followed each along the line through the minima, with closed shells kept unpolarised. Lower electronic states were searched for at both minima's structures, and not at the other points. The points take a looser SCF tolerance than the default, which moved a test's energy by under 0.2 meV. Where the carrier leaves its orbital on the defect, the difference of the two curves is extended as a straight line. Levels have Kumagai and Oba's correction (Phys. Rev. B 89, 195205), and count from that method's own band edges. The ions beyond the cell are added, as a second vibration that a point charge displaces, to the relaxation energies, Huang–Rhys factors, light, barriers and cross-sections. Cross-sections follow Alkauskas, Yan and Van de Walle (Phys. Rev. B 90, 075202), on each method's anharmonic curves. All take HSE06's electron–phonon coupling with the bands within 26 meV of the edge, uncorrected for the cell's charge, and a point charge's Sommerfeld factor at HSE06's harmonic mean mass. That analysis is by our own code. There is no spin–orbit coupling, dispersion term, vibrational entropy or narrowing of the gap by vibrations.", "lab_check": {"result": "This kind missed most of the marks that were set before it was compared with measurements. Only its levels passed. The figures are HSE06's, mostly for Si, Ge and GaN, and no gate oxide or silicon nitride was checked.", "levels": "Passed in HSE06 and DD-r²SCAN, and missed in the other two. 55 of 57 were found, and missed by 0.13 eV on average (10% of the gap), and by up to 0.67. DD-r²SCAN's missed by 0.13, HISS's by 0.18 and r²SCAN's by 0.28. Differences within a host missed by 0.14 eV, which is 90% of their mean size, though those over 0.2 eV had the right sign in 93% of pairs. The only three in oxides (Ga₂O₃ and ZnO) were all about 0.4 eV too shallow (34 to 71% of their depth). HSE06's gaps of GaN and AlN are 8% too narrow, and the other hybrids' 5 to 16% too wide. Oxides' gaps may be further off.", "relaxation_energies": "Missed. 20 were too large by 0.17 eV on average (53% of the measured mean), as an offset and not a factor, and the other hybrids' were larger still. In GaN about 0.07 eV of that comes from how the measured ones are defined. Changes within a host were good to 28%, and those over 0.1 eV had the right sign in 96% of pairs. Ten phonon energies were 37% too low, largely as they leave out the ions beyond the cell.", "light": "Missed. All 16 energies were too low, by 0.45 eV on average (17%; DD-r²SCAN's missed by 12% and HISS's by 11%) and by up to 1.3 in ZnO, though changes over 0.2 eV within a host all had the right sign. Ten widths in GaN were within 11% on average, but their order was unreliable.", "cross_sections": "Missed badly. 30 of 44 got a value. The 16 that release under three times their relaxation energy were off by a median factor of 10, and by up to 10⁵. The other 14 were off by a median factor of about 6,000, and by up to 10¹⁰ or more, nearly all too low, as were all 7 at attractive centres.", "barriers": "Missed. The cross-sections' own had a value for only 11, which missed by 0.02 eV on average, or as much as their size. Of the 16 classical barriers on the curves, 8 were under 0.1 eV, and the rest were 0.12 to 2.3 eV. So a high barrier or a small cross-section here doesn't show that the real capture is slow."}, "known_error": "A random sample, of 69 levels of 25 defects, was repeated in HSE06 in a cell about twice as large, at one k-point. In gaps over 2 eV the levels moved by 0.3% of the gap on average, the relaxation energies by 1.5% of their mean and the barriers by 5% of theirs. In narrower gaps those were 1.3%, 7% and 27%, the last mostly in a few cases. Cross-sections typically moved under twofold, but at worst by over 10⁵ (in Ge). By the later, fuller set of those repeats, about one in nine distances between the minima, and one in seven Huang–Rhys factors, moved by 10% or more. Searching 26 crossings in all coordinates changed their barriers by about 20% of their mean, and lowered 5 by over 0.1 eV. In a small cell, VASP's HSE06 repeated 172 sums of the two relaxation energies to 0.3% of their mean in the wider gaps, and to 0.5% in the narrower. In one more it ended in another electronic state, and was 55% higher. A barrier that rests on an extended curve is rough. Searching 61 defects again, with three times the random moves, found a lower state at 7 of their 183 stable charges (4%).", "definitions": "Q is the mass-weighted distance along the straight line from the higher charge's minimum (x = 0) to the lower's (x = 1). A charge's relaxation energy is its energy at the other's structure above its own minimum. Its phonon energy is from the cell's curvature along Q about that minimum, and its Huang–Rhys factor counts the phonons in its relaxation. A barrier on the curves is the least classical energy at which the two states meet, with the carrier at its band's edge. Tunnelling or a crossing off the line can make a real activation energy far lower, and a repulsive centre's field adds to it. Marcus's is (released − λ)²/4λ, for the mean relaxation energy λ, where the two are within twofold. A capture is inverted if it releases more than the final charge's relaxation energy. Light's energies are vertical ones, between the level and that band's edge. They're given where they lie in the gap and both charges keep the carrier on the defect, and don't show that it glows. A width is at half height, for a Gaussian. It takes one vibration along the line for all those in the cell, and so is narrower than they would give wherever soft and stiff ones both take part. A cross-section is for direct capture by many phonons alone, into one final structure, and is the coefficient over √(3kT/m), with the density-of-states mass. It leaves out capture through excited or hydrogen-like states, other vibrations, Auger capture and light, so a real one can be far larger. The carrier is taken to be in its band, though many oxides trap holes by themselves. A host's atom between the sites, with an empty site beside it, has sometimes just swung aside by about 1 Å, with its bonds whole. A small v is a vacancy.", "notes_with_values_in_HSE06_unless_they_name_another_method": ["Some of these results are doubtful; see the notes after them."], "band_gap_eV": {"HSE06": 8.11, "DD-r²SCAN": 10.15, "HISS": 9.45, "r²SCAN": 7.15}, "level_above_valence_band_eV": {"HSE06": 2.87, "DD-r²SCAN": 3.72, "HISS": 3.46, "r²SCAN": 1.89}, "distance_between_the_minima_u½Å": {"HSE06": 4.31, "DD-r²SCAN": 4.28, "HISS": 4.25, "r²SCAN": 4.55}, "longest_move_of_an_atom_Å": {"HSE06": 0.57, "DD-r²SCAN": 0.57, "HISS": 0.56, "r²SCAN": 0.59}, "part_of_each_relaxation_energy_from_ions_beyond_the_cell_eV": 0.39, "states": [{"charge": 3, "net_spin_μB": 0, "structure_in_HSE06": "One Cu lies between the sites, with 1 C at 1.95 Å, 4 O at 1.98 to 2.40 Å and 4 Al at 2.17 to 2.55 Å. One C lies between the sites, with 2 O at 1.49 to 1.52 Å, 1 Cu at 1.95 Å and 3 Al at 2.05 to 2.25 Å. A 4-fold site of O is empty, 1.08 Å from the Cu and 1.12 Å from the C. Those two atoms are 1.95 Å apart. Of the host's other atoms, these have drawn apart: Al–O from 1.97 to 2.71 Å.", "relaxation_energy_eV": {"HSE06": 2.0, "DD-r²SCAN": 2.05, "HISS": 2.12, "r²SCAN": 1.74}, "phonon_energy_meV": {"HSE06": 64, "DD-r²SCAN": 65, "HISS": 68, "r²SCAN": 54}, "Huang_Rhys_factor": {"HSE06": 29.0, "DD-r²SCAN": 29.0, "HISS": 29.0, "r²SCAN": 29.0}}, {"charge": 2, "net_spin_μB": 1, "structure_in_HSE06": "One Cu lies between the sites, with 1 C at 1.91 Å, 4 O at 1.97 to 2.23 Å and 4 Al at 2.16 to 2.51 Å. One C lies 0.64 Å from a 4-fold site of O, with 1 O at 1.51 Å, 1 Cu at 1.91 Å and 3 Al at 1.96 to 2.23 Å. Those two atoms are 1.91 Å apart. Of the host's other atoms, these have drawn apart: Al–O from 1.97 to 2.78 Å.", "relaxation_energy_eV": {"HSE06": 3.94, "DD-r²SCAN": 4.3, "HISS": 4.28, "r²SCAN": 3.87}, "phonon_energy_meV": {"HSE06": 42, "DD-r²SCAN": 44, "HISS": 45, "r²SCAN": 39}, "Huang_Rhys_factor": {"HSE06": 87.0, "DD-r²SCAN": 92.0, "HISS": 91.0, "r²SCAN": 93.0}}], "electron_capture": {"reaction": "C_O–Cu_i(+3) + e⁻ → C_O–Cu_i(+2)", "centre": "attractive", "energy_released_eV": {"HSE06": 5.25, "DD-r²SCAN": 6.43, "HISS": 5.99, "r²SCAN": 5.26}, "barrier_rests_on_an_extended_curve_in": "HSE06 and r²SCAN", "barrier_on_the_curves_eV": {"HSE06": "0.2 to 0.5, by where the extension begins", "DD-r²SCAN": "not found, as the level stops moving", "r²SCAN": "0.2 to 0.5, by where the extension begins"}, "Marcus's_barrier_eV": {"HSE06": 0.44}, "emitted_light_eV": {"HSE06": 1.31, "DD-r²SCAN": 2.13, "HISS": 1.71, "r²SCAN": 1.39}, "its_width_at_0_K_eV": {"DD-r²SCAN": 0.69, "HISS": 0.66}, "absorbed_light_that_frees_the_carrier_eV": {"HSE06": 7.25, "DD-r²SCAN": 8.48, "HISS": 8.11, "r²SCAN": 7.0}, "doubts_on_the_cross_section": "An attractive centre often captures much faster through its hydrogen-like states.", "direct_multiphonon_cross_section_at_300_K_cm²": {"HISS": 7.4e-19}, "in_HSE06": {"coupling_eV_per_u½Å": 0.035, "coupling_taken_at": "C_O–Cu_i(+2)", "Sommerfeld_factor_at_300_K": 30.0}}, "hole_capture": {"reaction": "C_O–Cu_i(+2) + h⁺ → C_O–Cu_i(+3)", "centre": "repulsive", "energy_released_eV": {"HSE06": 2.87, "DD-r²SCAN": 3.72, "HISS": 3.46, "r²SCAN": 1.89}, "barrier_on_the_curves_eV": {"DD-r²SCAN": "not found, as the level stops moving", "HISS": "not found, as the level stops moving", "r²SCAN": 0.01}, "Marcus's_barrier_eV": {"HSE06": 0.0}, "emitted_light_eV": {"HSE06": 0.87, "DD-r²SCAN": 1.67, "HISS": 1.34, "r²SCAN": 0.15}, "its_width_at_0_K_eV": {"HSE06": 0.56, "DD-r²SCAN": 0.57, "HISS": 0.57}, "absorbed_light_that_frees_the_carrier_eV": {"HSE06": 6.8, "DD-r²SCAN": 8.02, "HISS": 7.73, "r²SCAN": 5.76}, "doubts_on_the_cross_section": "In HSE06 the curves cross close to the minimum at which the coupling was taken, where a coupling that is linear in the move vanishes, so the cross-section may be off tenfold or more, mostly by being too small. With the coupling at C_O–Cu_i(+3) instead, HSE06 gives 1.5e-22 cm², though that coupling may be another orbital's. A point charge overstates the repulsion of so heavy or weakly screened a carrier.", "direct_multiphonon_cross_section_at_300_K_cm²": {"HSE06": "under 1e-24"}, "in_HSE06": {"coupling_eV_per_u½Å": 0.0049, "coupling_taken_at": "C_O–Cu_i(+2)", "Sommerfeld_factor_at_300_K": 5.9e-06}}, "agreement_between_methods": {"the_level_lies": {"in the gap's lower half": "HSE06, DD-r²SCAN, HISS and r²SCAN"}, "the_electron's_capture_is": {"inverted": "HSE06, DD-r²SCAN, HISS and r²SCAN"}, "the_hole's_capture_is": {"inverted": "HSE06, DD-r²SCAN, HISS and r²SCAN"}, "range_of_λ_among_the_hybrids_as_percent_of_its_mean": 7}, "atoms_in_HSE06": {"orbital_that_takes_the_carrier": "By Löwdin's projections at x = 0.4 and one k-point, which can make like atoms differ, it has 52% on C1 (mostly p), 18% on O2 (mostly p) and 7% on Cu1 (mostly d), and 0% on the half of the atoms that is furthest from the defect.", "bonds_and_near_distances_that_change_most_Å_from_+3_to_+2": ["O2–C1 1.520 → 2.527", "Al5–O2 2.499 → 2.034", "Al2–C1 2.249 → 2.020", "O6–Cu1 2.398 → 2.192", "Al3–O6 1.829 → 1.958", "O7–Al6 2.039 → 1.938"], "columns": "atom | place at x = 0, in Å from the defect's middle | move to x = 1, in Å | moments at x = 0 and 1, in μB | Bader charges likewise", "nearest_atoms": ["Cu1 | -0.58 -0.18 0.78 | -0.27 -0.03 0.10 | 0.00 0.16 | 0.37 0.54", "C1 | 0.38 0.45 -0.81 | 0.15 -0.39 0.39 | 0.00 0.50 | -0.27 -1.04", "O1 | 1.45 -0.04 -1.73 | -0.02 0.01 0.10 | 0.00 0.05 | -1.44 -1.41", "O2 | -0.51 1.12 -1.85 | -0.32 0.05 -0.40 | 0.00 0.04 | -1.45 -1.71", "O3 | -0.66 -1.58 2.17 | 0.02 -0.05 0.05 | 0.00 0.01 | -1.65 -1.65", "Al1 | 1.08 1.51 0.79 | 0.00 -0.10 0.09 | 0.00 0.02 | 2.55 2.56", "Al2 | 0.79 -1.71 -1.30 | -0.02 -0.04 -0.01 | 0.00 0.03 | 2.58 2.57", "Al3 | -1.71 -0.23 -1.07 | 0.13 0.09 -0.08 | 0.00 0.03 | 2.55 2.55", "Al4 | 1.10 -1.63 1.51 | 0.00 0.04 -0.07 | 0.00 0.02 | 2.56 2.57", "O5 | -2.18 1.30 0.00 | -0.01 0.03 -0.02 | 0.00 0.01 | -1.67 -1.68", "O6 | -2.38 -1.55 -0.01 | 0.04 0.02 -0.01 | 0.00 0.00 | -1.70 -1.68", "Al5 | -1.50 -0.28 -3.67 | 0.01 0.11 0.03 | 0.00 0.00 | 2.58 2.58", "O7 | -2.32 1.21 -4.28 | -0.07 0.02 -0.08 | 0.00 0.00 | -1.72 -1.72", "Al6 | -3.84 1.21 -5.64 | 0.00 0.01 -0.01 | 0.00 0.00 | 2.59 2.59"]}, "curves_in_HSE06": {"columns": "x | Q in u½Å | the cell's energy in eV above its own minimum, of C_O–Cu_i(+3) | of C_O–Cu_i(+2). Brackets mark a point that the curve leaves out, as one charge's electrons are changing their state there or before it, and a dash one that wasn't obtained.", "points": ["-0.38 | -1.64 | 2.679 | –", "-0.31 | -1.32 | 1.452 | –", "-0.22 | -0.95 | 0.611 | (4.701)", "-0.19 | -0.80 | 0.407 | (4.457)", "0.00 | 0.00 | 0.000 | (3.541)", "0.20 | 0.86 | 0.203 | 2.476", "0.40 | 1.72 | 0.547 | 1.394", "0.60 | 2.59 | 0.874 | 0.617", "0.80 | 3.45 | 1.201 | 0.155", "1.00 | 4.31 | 1.607 | 0.000", "1.19 | 5.13 | 2.139 | 0.147", "1.38 | 5.97 | 2.879 | 0.611", "1.58 | 6.79 | 3.859 | 1.415", "1.77 | 7.63 | (5.163) | 2.625"]}, "host_crystal": {"primitive_cell_Å": ["-4.7596 0.0000 0.0000", "2.3798 -4.1219 0.0000", "-2.3798 1.3740 4.3321"], "supercell_matrix": [[-2, -3, -1], [0, 2, -1], [3, 0, -1]], "nearest_image_Å": 12.7, "means_over_directions_in_r²SCAN": {"optical_permittivity": 3.1, "static_permittivity": 10.1, "mean_longitudinal_optical_phonon_meV": 108}, "masses_of_one_band_and_valley_in_HSE06": {"electron": {"density_of_states": 0.38, "harmonic_mean": 0.38}, "hole": {"density_of_states": 2.1, "harmonic_mean": 0.9}}}, "notes_on_the_results": {"notes_with_values_in_HSE06_unless_they_name_another_method": ["In C_O–Cu_i(+3), C has left its site.", "The search for starts, in HSE06 or r²SCAN, met a state a little under its own lowest C_O–Cu_i(+3), at this charge or another, in which the host had rearranged further or another defect had formed. That state wasn't taken as a start.", "At the other charge's structure C_O–Cu_i(+3) has a lower electronic state than the one whose values are given: by 0.07 eV in HSE06 (net spin 0 μB), 0.17 eV in DD-r²SCAN (net spin 0 μB), 0.09 eV in HISS (net spin 0 μB) and 0.09 eV in r²SCAN (net spin 0 μB).", "This C_O–Cu_i(+2) lies 0.45 eV above the lowest that was found at that charge, and so is metastable. The level between the two charges' lowest states is at 2.41 eV from the valence band's edge.", "In HSE06 and r²SCAN the range of the electron's barrier includes an extension from a point at which two orbitals seem to mix, which tends to be too high.", "In HSE06 and r²SCAN the carrier changes its orbital on the defect between the minima. The curves keep to one orbital, so barriers beyond that change are less sure.", "In DD-r²SCAN the level stops moving along the line before it reaches the conduction band. An excited state, which an extended curve may follow, or other motions could still take it there, so this doesn't show that electrons are captured slowly.", "In DD-r²SCAN and HISS the level stops moving along the line before it reaches the valence band. An excited state, which an extended curve may follow, or other motions could still take it there, so this doesn't show that holes are captured slowly.", "In DD-r²SCAN the carrier moves to other atoms on the way to the conduction band, and the curves follow it. Its first orbital might still reach the band.", "In HISS the carrier moves to other atoms on the way to the conduction band, and the curves follow it. Its first orbital might give a lower barrier."]}, "run_times": ["HSE06 relaxation and search for lower electronic states in our DFT code, 4 runs (191 atoms): 20 to 56 s each on one H100.", "HSE06 in our DFT code: both charges' relaxations, the points of both curves, and the searches for lower electronic states (191 atoms): 173 s on one H100.", "HSE06 relaxation of the perfect supercell, and band edges in the primitive cell, in our DFT code (190 atoms): 22 s on one H200.", "HSE06 electron–phonon couplings with the band edges in our DFT code (191 atoms): 107 s on one H100.", "DD-r²SCAN in our DFT code: both charges' relaxations, the points of both curves, and the searches for lower electronic states (191 atoms): 327 s on one H100.", "DD-r²SCAN relaxation of the perfect supercell, and band edges in the primitive cell, in our DFT code (190 atoms): 14 s on one H200.", "HISS in our DFT code: both charges' relaxations, the points of both curves, and the searches for lower electronic states (191 atoms): 249 s on one H100.", "HISS relaxation of the perfect supercell, and band edges in the primitive cell, in our DFT code (190 atoms): 28 s on one H200.", "r²SCAN in our DFT code: both charges' relaxations, the points of both curves, and the searches for lower electronic states (191 atoms): 690 s on 32 vCPUs (Intel Xeon 6975P-C).", "r²SCAN relaxation of the perfect supercell, and band edges in the primitive cell, in our DFT code (190 atoms): 12 s on 32 vCPUs (AMD EPYC)."]}